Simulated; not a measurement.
{"material": "Fm-3m Ir(111) on P6₃/mcm Ta₅N₆(0001)", "family": "joints between two conductors", "design": {"substrate": "Ta5N6", "film": "Ir", "fit": 1}, "method": "One abrupt interface between two stoichiometric slabs in vacuum, at 0 K, with the film strained to the substrate. Each crystal was relaxed beforehand in r²SCAN+rVV10 in VASP. The learned potential PET-MAD ranked its faces and endings, and with D3 chose the arrangement, and but for a ferromagnet set the film's thinning and inner displacements and each slab's far face, which DFT holds as they are. r²SCAN+rVV10 in our DFT code (PAW, 480 eV, dipole correction) relaxed up to 6 Å on each side of the interface, and the same atoms of each slab alone, for up to three pairs of endings. The values are those of the pair with the highest work of separation less what its two cuts cost in the potential.", "check_against_measurements": {"summary": "The works were compared with published values for 30 pairs. The 6 pairs of solid elements, whose values rest on estimated surface energies, were 0.27 J/m² off (root mean square), but the 24 of a metal on a carbide, nitride or boride, mostly measured as liquid drops and then raised by 28% (the median by which the solid metals' calculated surface energies exceed their liquids' measured surface tensions), were 1.3 J/m² too high on average, and their differences hardly beat predicting none (1.15 against 1.26 J/m²). The work functions of 41 faces, nearly all of elements, were 0.31 eV off, and 0.11 eV too low on average. Works between other compounds, and the distance, are unchecked. About a fifth of the library was added after this comparison: most of its magnets, ordered alloys and semimetals, every crystal of over 24 atoms, and those with Pr, Nd or a noble gas.", "properties": {"work of separation": {"bar": "missed, with an error in a change of 1.18 J/m², against a bar of 0.45 and 1.44 for predicting no change", "least_change_taken_as_resolved": "1.45 J/m²"}, "contact potential": {"bar": "missed, with an error in a change of 0.41 eV, against a bar of 0.30 and 0.82 for predicting no change", "least_change_taken_as_resolved": "0.45 eV"}}}, "warnings": ["Nothing tests whether the two crystals would react, or whether this interface could be grown. Other faces, endings or oxygen contents can give very different values."], "substrate": {"formula": "Ta5N6", "space_group": "P6_3/mcm", "lattice_lengths_A": [5.175, 5.175, 10.404], "face": "(0001)", "cells_in_the_ending": 1, "outer_planes_before_relaxing": "Ta, N₃ at 1.3 Å, Ta₃ at 2.6 Å", "bare_work_function_eV": 3.98}, "film": {"formula": "Ir", "space_group": "Fm-3m", "lattice_lengths_A": [3.833, 3.833, 3.833], "face": "(111)", "cells_in_the_ending": 1, "outer_planes_before_relaxing": "Ir, Ir at 2.2 Å", "bare_work_function_eV": 5.63}, "fit": "4 cells of Ir(111) on 1 of Ta₅N₆(0001), with [01-1] along [11-20], in 23.2 Å² and 57 atoms; the film is strained by −4.5% and −4.5% in the plane and +2.4% along its normal", "values": {"work_of_separation_J_per_m2": 3.7, "shortest_distance_across_A": 2.71, "contact_potential_eV": 1.65}, "standard_errors": {}, "definitions": {"work_of_separation_J_per_m2": "The energy to part the interface into two relaxed slabs, with the film still strained.", "shortest_distance_across_A": "The shortest distance between an atom of the substrate and one of the film.", "contact_potential_eV": "The film's work function less the substrate's, on the bare faces that join."}, "search": ["the learned potential PET-MAD, with D3's dispersion, relaxed 32 placings, and has a work of separation of 3.63 J/m² for this one", "Ta₅N₆ ends, before relaxing and in one cell of its face, in Ta, N₃ at 1.3 Å, Ta₃ at 2.6 Å"], "other_endings": [], "bonding": "shortest distance across 2.71 Å (Ir–Ta, the film's atom first); contacts within 1.17 times their covalent radii and 0.7 Å of both atoms' shortest: Ir–Ta 12.9 per nm² at 2.71–2.73 Å", "structure": {"cell_A": [[5.175, 0.0, 0.0], [-2.587, 4.482, 0.0], [0.0, 0.0, 43.2]], "symbols": "Ta N N N Ta Ta Ta N N N Ta Ta N N N Ta Ta Ta N N N Ta Ta N N N Ta Ta Ta N N N Ta Ir Ir Ir Ir Ir Ir Ir Ir Ir Ir Ir Ir Ir Ir Ir Ir Ir Ir Ir Ir Ir Ir Ir Ir", "substrate_atoms": 33, "positions_from_the_learned_potential_A": [[2.59, 1.49, 7.28], [4.26, 1.5, 8.2], [1.75, 2.93, 8.19], [1.76, 0.04, 8.2], [-1.71, 3.04, 9.55], [0.9, 4.44, 9.55], [0.81, 1.48, 9.55], [1.75, 0.01, 10.87], [4.29, 1.5, 10.87], [1.73, 2.96, 10.87], [-0.0, 2.98, 12.12], [2.59, 1.49, 12.13], [3.41, 0.0, 13.41], [-1.71, 2.96, 13.41], [0.88, 1.53, 13.41], [-0.84, 1.45, 14.75], [1.68, 0.0, 14.75], [1.75, 3.03, 14.75], [-1.71, 2.96, 16.09], [0.88, 1.53, 16.09], [3.41, 0.0, 16.09], [2.59, 1.49, 17.38], [-0.0, 2.98, 17.38], [4.3, 1.51, 18.6], [1.72, 2.97, 18.6], [1.74, 0.01, 18.6], [-1.72, 3.04, 19.95], [0.9, 4.45, 19.95], [0.81, 1.48, 19.95], [1.76, 0.06, 21.23], [4.24, 1.5, 21.24], [1.76, 2.93, 21.23], [2.58, 1.5, 22.34], [3.82, 2.25, 35.92], [-1.35, 3.74, 33.69], [2.52, 2.99, 31.44], [3.81, 2.24, 29.17], [-1.36, 3.73, 26.94], [2.53, 3.01, 24.6], [2.53, 0.01, 35.92], [2.53, 1.5, 33.69], [1.23, 0.75, 31.44], [2.52, 0.01, 29.17], [2.53, 1.5, 26.83], [1.23, 0.73, 24.58], [1.23, 2.25, 35.92], [1.23, 3.74, 33.69], [-0.06, 2.99, 31.44], [1.24, 2.24, 29.17], [1.24, 3.74, 26.95], [-0.04, 2.99, 24.75], [5.11, 0.01, 35.92], [-0.06, 1.5, 33.69], [3.82, 0.75, 31.44], [5.11, 0.0, 29.17], [-0.06, 1.49, 26.95], [3.86, 0.74, 24.63]], "relaxed_positions_A": [[2.59, 1.49, 7.28], [4.26, 1.5, 8.2], [1.75, 2.93, 8.19], [1.76, 0.04, 8.2], [-1.71, 3.04, 9.55], [0.9, 4.44, 9.55], [0.81, 1.48, 9.55], [1.75, 0.01, 10.87], [4.29, 1.5, 10.87], [1.73, 2.96, 10.87], [-0.0, 2.98, 12.12], [2.59, 1.49, 12.13], [3.41, 0.0, 13.41], [-1.71, 2.96, 13.41], [0.88, 1.53, 13.41], [-0.84, 1.45, 14.75], [1.68, 0.0, 14.75], [1.75, 3.03, 14.75], [-1.71, 2.96, 16.09], [0.88, 1.53, 16.09], [3.41, 0.0, 16.09], [2.58, 1.5, 17.43], [0.01, 2.99, 17.35], [4.3, 1.5, 18.55], [1.72, 2.98, 18.56], [1.73, 0.01, 18.56], [-1.71, 3.06, 19.91], [0.91, 4.43, 19.91], [0.79, 1.47, 19.92], [1.78, 0.06, 21.17], [4.24, 1.51, 21.18], [1.75, 2.91, 21.18], [2.59, 1.49, 22.31], [3.82, 2.26, 35.92], [-1.36, 3.76, 33.69], [2.52, 3.01, 31.44], [3.8, 2.26, 29.18], [-1.36, 3.76, 26.94], [2.53, 3.03, 24.54], [2.52, 0.02, 35.92], [2.52, 1.52, 33.69], [1.23, 0.77, 31.44], [2.51, 0.03, 29.18], [2.53, 1.51, 26.78], [1.22, 0.75, 24.54], [1.23, 2.26, 35.92], [1.23, 3.76, 33.69], [-0.07, 3.01, 31.44], [1.22, 2.26, 29.19], [1.23, 3.75, 26.96], [-0.04, 3.0, 24.77], [5.11, 0.02, 35.92], [-0.06, 1.52, 33.69], [3.82, 0.77, 31.44], [5.11, 0.02, 29.18], [-0.06, 1.52, 26.96], [3.87, 0.74, 24.59]], "largest_force_eV_per_A": 0.067}, "run_times": ["structure search with the learned potential PET-MAD and D3 (57 atoms): 102 s on 16 vCPUs (AMD EPYC).", "r²SCAN+rVV10 relaxation of a slab in our DFT code, 2 runs (24 to 57 atoms): 23 to 118 s each on 16 vCPUs (AMD EPYC).", "r²SCAN+rVV10 single point of a slab in our DFT code, 2 runs (24 to 57 atoms): 44 to 109 s each on 16 vCPUs (AMD EPYC, Intel Xeon).", "r²SCAN+rVV10 relaxation of a slab in our DFT code (33 atoms): 88 s on 16 vCPUs (AMD EPYC).", "r²SCAN+rVV10 single point of a slab in our DFT code (33 atoms): 87 s on 16 vCPUs (AMD EPYC)."]}